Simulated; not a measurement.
{"formula": "NaVOF4", "space_group": "P2_1/c", "property": "relaxed structure and formation energy", "method": {"name": "r²SCAN", "program": "dft", "known_error": "On oxides and halides in our tests, it missed measured formation enthalpies by 0.07 eV per atom and volumes by 1% on average. Its competing phases and elements may have used any of our builds. Put on one zero, their energies agreed within 0.13 meV per atom in nine of ten, but about one magnetic run in fifty ended in another state."}, "notes": ["A learned potential took the relaxation's first steps, and DFT finished it. No distortion of lower symmetry was looked for, except any that an order of spins or orbitals brings, so the crystal may be unstable against one.", "The hull is built from a list of measured and predicted phases of these elements, in the same method. Most of those were relaxed by a learned potential and then loosely by DFT, which in a few left the potential's cell as it was.", "In our tests the cohesive energies of 22 transition metals missed by 0.4 eV per atom on average, and a compound carries its elements' errors in proportion.", "A label such as F1 counts that element's sites, in the structure's order.", "The formation energy is relative to bcc Na, bcc V, O₂ molecules and F₂ molecules.", "Our list of phases has no other structure of this formula, so none was compared.", "In a chromate or an alkali metal's vanadate, the gap in r²SCAN can be too wide, as four were by 15 to 23% in our tests."], "structure": {"cell": {"a": 5.612, "b": 5.009, "c": 13.407, "beta": 101.17}, "sites": [["Na", "4e", 0.1668, 0.1358, 0.3722], ["V", "4e", 0.3279, 0.1269, 0.144], ["O", "4e", 0.1656, 0.6104, 0.5938], ["F", "4e", 0.1073, 0.1869, 0.7007], ["F", "4e", 0.289, 0.1318, 0.5433], ["F", "4e", 0.3795, 0.5434, 0.3814], ["F", "4e", 0.432, -0.0059, 0.2746]], "relaxed_in": "r²SCAN", "before_relaxation": {"source": "a guess, made by putting other elements into another crystal's structure, and relaxing or resizing it with learned potentials", "space_group": "P2_1/c", "cell": {"a": 5.758, "b": 5.121, "c": 13.759, "beta": 102.21}, "sites": [["Na", "4e", 0.172, 0.1638, 0.3714], ["V", "4e", 0.3196, 0.1344, 0.1471], ["O", "4e", 0.1535, 0.602, 0.601], ["F", "4e", 0.1087, 0.1637, 0.6971], ["F", "4e", 0.2878, 0.147, 0.542], ["F", "4e", 0.3951, 0.537, 0.374], ["F", "4e", 0.4202, 0.0136, 0.2773]]}}, "values": {"formation_energy_eV_per_atom": -2.996, "energy_above_hull_meV_per_atom": 0, "cohesive_energy_eV_per_atom": 4.72, "band_gap_eV": 3.76, "gap_is_direct": false, "least_direct_gap_eV": 3.79, "density_g_per_cm3": 2.98, "volume_Å3_per_atom": 13.2, "magnetic_order": "none", "dimensions_of_bonding": 3, "is_polar": false, "nearest_neighbours_Å": {"V–O": 1.57, "V–F": 1.79, "Na–F": 2.26}, "neighbours": {"Na": "5 F at 2.26 to 2.43 Å and 1 O at 2.37 Å", "V": "1 O at 1.57 Å and 5 F (4 at 1.79 to 1.86 and 1 at 2.41 Å)", "O": "1 V at 1.57 Å and 1 Na at 2.37 Å", "F1": "1 V at 1.83 Å and 2 Na at 2.31 and 2.43 Å", "F2 and F3": "1 V at 1.79 Å and 1 Na at 2.26 to 2.36 Å", "F4": "2 V at 1.86 and 2.41 Å and 1 Na at 2.28 Å"}, "shortest_distances_of_other_pairs_Å": {"Na–V": 3.35, "V–V": 4.0}, "lowest_mixture_of_other_formulas": [{"formula": "NaVF6", "space_group": "Pnma", "share_of_atoms": 0.571, "formation_energy_eV_per_atom": -3.029, "structure_is_from": "the Materials Project"}, {"formula": "NaVO2F2", "space_group": "P2_1", "share_of_atoms": 0.429, "formation_energy_eV_per_atom": -2.819, "structure_is_from": "the Materials Project"}], "energy_above_that_mixture_meV_per_atom": -57}, "notes_on_the_results": {"notes": ["Through its 1 O and 5 F, Na shares an edge with 1 V, and corners with 2 Na (Na–F–Na 128°) and 5 V. Through its 1 O and 5 F, V shares an edge with 1 Na, and corners with 5 Na and 2 V (V–F–V 138°).", "No moments survive from a start with parallel spins.", "The band gap is indirect, from the zone-boundary point k = (0.5, 0, 0) to a point near k = (0, 0.26, 0). The least direct gap lies at a point near k = (0.41, 0, 0.15). Here k is in the reciprocal axes of the conventional cell."]}, "run_times": {"relaxation_and_ground_state": ["The learned potential PET-OMat, first guess at the structure, which DFT may not use (28 atoms): 11 s on 4 vCPUs (AMD EPYC).", "r²SCAN single point, 2 runs (28 atoms): 15 s (24 k-points, spin-polarised) and 20 s (112 k-points) on 16 vCPUs (Intel Xeon).", "r²SCAN relaxation (28 atoms, 24 k-points, 7 steps): 11 s on 16 vCPUs (Intel Xeon).", "r²SCAN single point with band energies, 2 runs (28 atoms, 32 k-points): 11 s (bands at 35 k-points) and 28 s (bands at 72 k-points) on 16 vCPUs (Intel Xeon).", "Together these used 23 vCPU-minutes."]}}